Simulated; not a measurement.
{"formula": "C28H28Br2N4O10Zn", "space_group": "P-1", "property": "orbital make-up of the electronic states", "method": {"name": "r²SCAN+rVV10, with Löwdin's projections of the states", "program": "our DFT code", "known_error": "In our tests on 61 crystals, our DFT code and VASP agreed within 0.05 eV on a centre and 1 point on a share nine times in ten, but another choice of orbitals often changes a share by 10 to 60% of itself, and typically moves a centre by 0.1 eV, or by 0.3 for an early metal's d and 0.7 for a metal's p."}, "notes": ["Our DFT code projects the states on free atoms' orbitals, made orthogonal by Löwdin's method, and our own script averages over energy, so counts and shares are approximate.", "A shell's centre is the mean energy of the middle 80% of its filled states, over all its element's atoms, and its marks are the means around their 10% and 90% points. Its count includes its share of the bonds, so a formally empty shell has one too.", "In our tests against measurement (in arXiv:1505.05245 and arXiv:2007.11150), r²SCAN put the d states of Zn and Cd 1.6 to 3.2 eV too high.", "Energies are from the valence-band top, and states are counted down to −12 eV, or −17 for Zn 3d. A shell may have gaps between its marks, so its centre is a mean and needn't be a level. Weight in a distant band can pull a mark far out, and the centre too.", "The shares of the highest filled and the lowest empty state are means over any states that are degenerate with them. Those within 0.3 eV can differ, since a flatter band nearby can outweigh that state.", "The rest of the states lies in shells that aren't named, such as most elements' outer s, or in no orbital, as between the atoms. Most metals' empty p shells aren't projected on, so their neighbours' counts and shares take in part of that weight.", "These states are calculated without spin–orbit coupling, which would split Br 4p.", "The remaining notes are on the crystal's structure and ground state.", "In a crystal of molecules, the gap in r²SCAN+rVV10 was typically 35 to 45% narrower than by G₀W₀ in our tests."], "caution": "Some of these results are doubtful; see the notes after them.", "structure": {"cell": {"a": 7.928, "b": 10.024, "c": 10.257, "alpha": 65.56, "beta": 74.07, "gamma": 81.4}, "sites": [["N", "2i", 0.0272, 0.5849, 0.7529], ["N", "2i", 0.1592, 0.1423, 0.0136], ["H", "2i", 0.0494, 0.7548, 0.8907], ["H", "2i", 0.0182, 0.4647, 0.6287], ["H", "2i", 0.0685, 0.6882, 0.7104], ["H", "2i", 0.0526, 0.8108, 0.2393], ["H", "2i", 0.1093, 0.1512, 0.4723], ["H", "2i", 0.1564, 0.3854, 0.7536], ["H", "2i", 0.1351, 0.7253, 0.1329], ["H", "2i", 0.2214, 0.5432, 0.591], ["H", "2i", 0.3099, 0.9425, 0.2581], ["H", "2i", 0.3793, 0.0516, 0.9149], ["H", "2i", 0.3906, 0.7894, 0.7636], ["H", "2i", 0.461, 0.4032, 0.0239], ["H", "2i", 0.4138, 0.7854, 0.0802], ["H", "2i", 0.4987, 0.7219, 0.3604], ["Zn", "1a", 0, 0, 0], ["C", "2i", 0.0921, 0.2421, 0.0705], ["C", "2i", 0.1101, 0.4889, 0.6777], ["C", "2i", 0.1189, 0.4506, 0.1387], ["C", "2i", 0.1784, 0.0295, 0.6884], ["C", "2i", 0.1958, 0.3392, 0.0759], ["C", "2i", 0.2493, 0.9919, 0.4508], ["C", "2i", 0.2705, 0.9471, 0.5955], ["C", "2i", 0.3332, 0.134, 0.9608], ["C", "2i", 0.3311, 0.9092, 0.3675], ["C", "2i", 0.3753, 0.8222, 0.6526], ["C", "2i", 0.3761, 0.3305, 0.0203], ["C", "2i", 0.4353, 0.7859, 0.425], ["C", "2i", 0.4462, 0.2256, 0.9627], ["C", "2i", 0.4568, 0.7437, 0.5673], ["O", "2i", 0.0911, 0.1464, 0.6289], ["O", "2i", 0.1307, 0.8194, 0.1426], ["O", "2i", 0.1514, 0.1116, 0.3922], ["O", "2i", 0.1889, 0.978, 0.8209], ["O", "2i", 0.1886, 0.57, 0.091], ["Br", "2i", 0.4023, 0.4266, 0.3515]], "relaxed_in": "r²SCAN+rVV10", "starting_structure": "a measured one from the Crystallography Open Database"}, "values": {"filled_shells": {"N 2p": {"electrons_per_atom": 3.6, "centre_eV": -5.53, "lower_mark_eV": -10.5, "upper_mark_eV": -1.5}, "H 1s": {"electrons_per_atom": 0.6, "centre_eV": -6.63, "lower_mark_eV": -10.6, "upper_mark_eV": -3.7}, "Zn 3d": {"electrons_per_atom": 10.0, "centre_eV": -4.61, "lower_mark_eV": -5.9, "upper_mark_eV": -2.7}, "C 2p": {"electrons_per_atom": 2.7, "centre_eV": -5.6, "lower_mark_eV": -10.1, "upper_mark_eV": -1.7}, "O 2p": {"electrons_per_atom": 4.8, "centre_eV": -4.12, "lower_mark_eV": -8.3, "upper_mark_eV": -1.4}, "Br 4p": {"electrons_per_atom": 5.0, "centre_eV": -2.67, "lower_mark_eV": -5.7, "upper_mark_eV": -1.3}}, "shares_within_0.3_eV_of_the_valence_band_top_percent": {"C 2p": 61, "O 2p": 20, "Br 4p": 18, "the rest": 1}, "shares_within_0.3_eV_of_the_conduction_band_bottom_percent": {"C 2p": 73, "N 2p": 16, "O 2p": 6, "H 1s": 1, "the rest": 4}, "shares_of_the_highest_filled_state_percent": {"C 2p": 61, "O 2p": 20, "Br 4p": 18, "the rest": 1}, "shares_of_the_lowest_empty_state_percent": {"C 2p": 70, "N 2p": 17, "O 2p": 6, "H 1s": 1, "the rest": 5}}, "ground_state": {"method": "r²SCAN+rVV10", "program": "our DFT code", "energy_above_hull_meV_per_atom": 207, "magnetic_order": "none"}, "notes_on_the_results": {"notes": ["What a shell has below the lowest energy that is counted, as in the 2s bands of N, O and F, is left out, so its count can be short. That limit may run through a band here, so the marks and centres of N 2p, H 1s and C 2p may depend on it.", "The remaining notes are on the crystal's structure and ground state.", "Its volume ends 6% smaller than in the measured structure from which it began. The calculation leaves out thermal and zero-point expansion."]}, "run_times": {"this_property": ["Our DFT code, r²SCAN+rVV10 single point with density of states (73 atoms, 36 k-points, 288-point k-mesh for the density of states): 3.4 min on 16 vCPUs (AMD EPYC)."]}}